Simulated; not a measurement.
{"material": "amorphous Si₆₁Ca₃₉ oxynitride with 45% N", "nominal_atomic_percent": {"Ca": 16.85, "N": 25.56, "O": 31.23, "Si": 26.36}, "how_its_cells_were_made": "The learned potential PET-MAD-S 1.6 cooled 6 melts of about 102 atoms (starting temperature 3400 to 4100 K) at 75 to 91 K/ps, with its pressure corrected to DFT's, to 45% of their starting temperature, and then to 300 K in a few ps. VASP, in r²SCAN+rVV10 without spin, then relaxed each glass's atoms and volume at 0 K. Springs kept the hot anions from pairing. So fast a quench leaves more disorder than a real glass has, and the composition may really crystallise or unmix.", "cell": "Number 2 of 6. One cell's values scatter about the glass's.", "atoms_in_the_cell": {"Ca": 17, "N": 26, "O": 32, "Si": 27}, "structure": {"method": "A learned potential's quench, last relaxed in r²SCAN+rVV10 by our DFT code.", "cubic_cell_side_angstrom": 10.978, "positions_angstrom": {"Ca": [[7.18, 9.15, 8.74], [2.95, 1.21, 1.48], [0.3, 9.09, 10.38], [8.79, 6.2, 1.16], [9.5, 3.49, 5.69], [4.44, 4.51, 2.08], [1.85, 6.23, 1.09], [6.08, 1.59, 0.31], [2.74, 3.98, 7.37], [3.58, 9.23, 10.1], [10.45, 7.3, 6.69], [2.94, 7.2, 5.0], [4.75, 0.57, 6.92], [5.93, 7.83, 2.53], [9.97, 2.86, 2.16], [6.36, 3.57, 7.84], [7.11, 1.19, 4.08]], "N": [[8.25, 7.33, 7.71], [0.31, 3.9, 3.96], [10.39, 1.2, 9.68], [1.93, 0.09, 10.44], [10.07, 3.79, 8.84], [1.75, 2.56, 9.13], [0.95, 2.32, 0.86], [9.6, 8.68, 1.46], [0.02, 1.99, 6.9], [0.36, 0.13, 4.58], [2.29, 9.36, 5.71], [9.11, 0.19, 5.64], [0.73, 4.88, 10.74], [3.24, 4.0, 0.22], [4.62, 1.17, 4.58], [6.58, 10.14, 6.57], [7.46, 7.28, 10.44], [8.39, 10.95, 8.34], [5.18, 7.76, 8.88], [7.73, 2.3, 9.74], [10.69, 6.49, 2.64], [8.91, 0.19, 2.82], [0.94, 5.78, 8.02], [5.66, 9.63, 3.94], [1.85, 8.48, 8.45], [2.92, 10.33, 3.11]], "O": [[7.25, 1.83, 6.5], [2.93, 6.41, 9.84], [7.17, 7.73, 5.18], [3.38, 6.43, 7.22], [10.79, 10.84, 0.93], [5.24, 8.46, 0.46], [0.2, 10.19, 7.21], [2.08, 8.55, 0.8], [9.8, 8.86, 4.18], [2.94, 2.9, 2.8], [6.8, 5.57, 2.72], [6.25, 3.09, 1.97], [8.17, 3.29, 3.75], [5.51, 3.84, 4.29], [5.13, 5.86, 0.06], [7.77, 4.92, 9.17], [4.61, 2.8, 6.65], [4.86, 8.12, 6.15], [2.63, 0.1, 7.82], [2.93, 3.59, 5.13], [8.33, 10.92, 0.1], [1.1, 8.79, 3.2], [4.29, 1.07, 9.52], [0.79, 6.47, 5.16], [2.21, 5.36, 3.28], [5.05, 0.41, 1.95], [8.95, 4.07, 0.49], [4.5, 4.49, 8.77], [6.07, 5.94, 6.83], [3.55, 7.62, 2.77], [8.62, 5.52, 5.8], [9.86, 6.45, 9.7]], "Si": [[7.56, 6.6, 6.33], [9.7, 10.54, 4.17], [0.52, 5.61, 3.82], [6.11, 9.01, 5.44], [1.78, 9.71, 7.28], [2.0, 3.72, 3.76], [0.04, 2.35, 8.53], [7.82, 0.31, 6.82], [5.78, 7.3, 10.43], [4.95, 7.04, 7.4], [1.68, 10.08, 4.34], [2.2, 6.82, 8.39], [8.27, 6.51, 9.18], [8.69, 0.89, 9.66], [0.54, 0.96, 10.94], [2.59, 8.82, 2.3], [8.66, 3.69, 9.93], [10.96, 5.21, 9.31], [9.26, 10.36, 1.38], [10.73, 0.49, 6.23], [4.61, 10.87, 3.45], [10.44, 8.15, 2.83], [6.84, 4.01, 3.18], [2.68, 1.03, 9.24], [4.44, 2.78, 5.03], [1.65, 3.48, 10.79], [3.97, 5.08, 10.14]]}}, "density": {"method": "The volume that VASP's r²SCAN+rVV10 gave after the learned potential's quench.", "known_error": "It was 4% from the measured density (root mean square) in 45 oxide glasses and dense films.", "g_per_cm3": 2.91}, "thermal_conductivity": {"method": "Calculated by the harmonic theory of Allen and Feldman, in r²SCAN+rVV10 without spin, by our plane-wave PAW DFT code. That relaxed the cell's atoms again at its volume, to 0.003 eV/Å, and found its force constants by perturbation theory, at 500 eV and Γ. They were interpolated to 4×4×4 wavevectors, with the long-ranged forces of the Born charges. A mode's diffusivity sums its couplings to the others by the heat flux, and we gave that sum's delta function a Gaussian's standard deviation of 1.4 meV, which is four spacings of the lower half of the modes. The modes have Bose–Einstein statistics, and the structure is frozen at every temperature. Anharmonicity, the long free paths of sound waves, any electrons' heat and a film's interfaces are left out.", "known_error": "It usually reads low, and it failed its check on films. For about 55 bulk oxide glasses at room temperature, it gave a median 0.8 of the measured value, and 0.65 to 1.1 for eight in ten. About a quarter of those were measured as diffusivities, which we multiplied by our own heat capacities. For 19 oxide and nitride films the median was 0.8 too, but that range was 0.5 to 1.6, and it predicted the changes between one laboratory's films no better than assuming none. In–Zn and In–Ga–Zn oxides read 0.45 to 0.75, and no oxide of Hf or Zr could be checked. Other temperatures are nearly unchecked, and the cold values can be much lower still, as Si₃N₄'s was at 100 K.", "at_300_k_w_per_m_k": 0.872, "along_x_y_and_z_at_300_k_w_per_m_k": [0.861, 0.882, 0.873], "by_temperature_w_per_m_k": {"100 K": 0.435, "150 K": 0.608, "200 K": 0.726, "250 K": 0.81, "300 K": 0.872, "400 K": 0.955, "500 K": 1.01, "600 K": 1.04}}, "dielectric_response": {"method": "Perturbation theory in r²SCAN+rVV10 by our DFT code, on a shifted 2×2×2 mesh, with the ions' part from the harmonic modes at Γ. One soft mode can dominate that part in a cell.", "known_error": "These weren't themselves checked against measurements. In 356 oxide cells both constants were a median 2% above those of a method in VASP, whose static constant erred by about 25% against measured oxides. That one was 1.6 to 1.8 times too high for five of nine films with much La or Zr, and only 0.4 to 0.6 of the four highest measured constants, those of Nb₂O₅, SrTa₂O₆, LaLuO₃ and a bismuth borate.", "electronic_dielectric_constant": 3.29, "static_dielectric_constant": 12.0, "mean_born_charges_e": {"Ca": 2.4, "N": -2.28, "O": -1.96, "Si": 3.01}}, "run_times": ["r²SCAN+rVV10 relaxation, perturbation theory with a field and Allen–Feldman sums in our DFT code (102 atoms): 372 s on 16 vCPUs (AMD EPYC)."]}